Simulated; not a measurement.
{"formula": "CaB2O4", "space_group": "Pbcn", "property": "surface energy and band edges", "of": {"face": "(1 0 2)", "termination": "half a plane of O, with half a plane of O at 0.42 Å, half a plane of B at 0.52 Å, half a plane of CaO2 at 0.70 Å, half a plane of B at 0.87 Å, half a plane of O at 0.97 Å, half a plane of O at 1.39 Å and Ca at 2.19 Å beneath it as cut"}, "method": {"name": "r²SCAN on a slab", "program": "dft"}, "notes": ["The cut isn't flat, but goes round some atoms.", "The cut breaks 11.7 Ca–O (2.33 to 2.73 Å) bonds per nm², for the two new faces together.", "The slab is bare and stoichiometric. A learned potential (PET-OMat) chose its cut and starting positions, from which r²SCAN relaxed it, with its middle held.", "The remaining notes are on the crystal's structure and ground state.", "A real form can lie above another if it is made at high pressure or temperature. DFT can also misrank two forms, as r²SCAN puts rutile above anatase, and hcp Co above bcc.", "The gap in r²SCAN is typically 20 to 30% too narrow, by our tests."], "caution": "Some of these results are doubtful; see the notes after them.", "values": {"surface_energy_J_per_m2": null, "ionisation_energy_eV": null, "electron_affinity_eV": null}, "structure": {"cell": {"a": 11.601, "b": 4.284, "c": 6.19}, "sites": [["Ca", "4c", 0, 0.2258, 0.25], ["B", "8d", 0.1924, 0.3287, 0.6263], ["O", "8d", 0.0864, 0.2278, 0.5906], ["O", "8d", 0.2079, 0.3482, 0.1493]], "relaxed_in": "r²SCAN", "starting_structure": "a measured one from the Crystallography Open Database", "slab": {"atoms": 168, "thickness_A": 17.9, "surface_cell": {"a": 4.28, "b": 24.01, "gamma": 90.0}}}, "ground_state": {"method": "r²SCAN", "program": "dft", "energy_above_hull_meV_per_atom": 22, "magnetic_order": "none"}, "notes_on_the_results": {"notes": ["More than 3.5 Å below the face, neighbouring atoms move 0.5 Å against each other as the slab relaxes, so it may no longer be a piece of this crystal. So its figures are unreliable, and none is given as a value.", "The remaining notes are on the crystal's structure and ground state.", "The crystal lies 22 meV per atom above another structure of this formula, a measured one (COD 9009534) in space group Pccn."], "on_the_method": {"known_error": "None applies, since it gives no value."}}, "run_times": {"this_property": ["The learned potential PET-OMat, first guess at the structure, which DFT may not use (28 atoms): 11 s on 4 vCPUs (AMD EPYC).", "The learned potential PET-OMat, screening and relaxations of candidate slabs, 4 runs: from 4.7 min (at most 200 atoms, 1 face) to 20 min (at most 128 atoms, 13 faces) on 16 vCPUs, summing to 37 min.", "r²SCAN relaxation in a fixed cell (56 atoms, 8 k-points, cell with vacuum, 7 steps): 25 s on 16 vCPUs (AMD EPYC).", "r²SCAN single point, 3 runs: from 8 s (28 atoms, 45 k-points) to 32 s (56 atoms, 10 k-points, cell with vacuum) on 4 vCPUs, summing to 57 s.", "r²SCAN relaxation in a fixed cell, 5 runs (cell with vacuum): from 29 s (84 atoms, 8 k-points, 5 steps) to 93 s (168 atoms, 4 k-points, 7 steps) on 16 vCPUs (AMD EPYC), summing to 4.2 min.", "r²SCAN single point, 6 runs (cell with vacuum): from 11 s (56 atoms, 6 k-points) to 51 s (168 atoms, 5 k-points) on 16 vCPUs (AMD EPYC), summing to 2.8 min.", "r²SCAN single point, 2 runs: 13 s (28 atoms, 50 k-points) and 16 s (56 atoms, 3 k-points, cell with vacuum) on 4 vCPUs (AMD EPYC).", "r²SCAN single point with band energies, 3 runs (cell with vacuum): from 41 s (84 atoms, 10 k-points, bands at 21 k-points) to 2.5 min (168 atoms, 5 k-points, bands at 16 k-points) on 16 vCPUs (AMD EPYC), summing to 4.3 min.", "r²SCAN single point with band energies, 2 runs (28 atoms, 30 k-points, bands at 1 k-point): 11 to 12 s each on 4 vCPUs (AMD EPYC).", "HSE06 single point with band energies (28 atoms, 30 k-points, bands at 2 k-points): 24 s on 16 vCPUs (AMD EPYC).", "HSE06 single point, 2 runs (56 atoms, cell with vacuum): 39 s (3 k-points) and 46 s (6 k-points) on 16 vCPUs (AMD EPYC).", "Together these used 14 vCPU-hours.", "These runs were for 3 cuts of its faces together."]}}